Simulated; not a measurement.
{"formula": "Ca4Al6O12Te", "space_group": "I-43m", "property": "large polarons", "method": {"name": "r²SCAN, by Fröhlich's model and Feynman's solution of it, from the band masses, the Born charges and the vibrations at Γ", "program": "dft", "known_error": "In our tests on six simple semiconductors and halides, the electrons' coupling lay within 20% of the value that follows from measurements in five (listed by Devreese, arXiv:cond-mat/0004497) and was half of it in CuCl (whose measured phonon we took from memory), and holes, edges of d or f bands and compounds of Pb, Bi or Po weren't tested."}, "notes": ["Spin–orbit coupling is left out. Where the edge is made of the p, d or f levels of Te, it can change a mass severalfold, and the other values change with the mass.", "Masses are in electron masses, at the polar phonons' energy from each band edge, and α is the Fröhlich coupling. The model leaves out short-range forces, which can trap a carrier whatever its α.", "The remaining notes are on the crystal's structure and ground state.", "The gap in r²SCAN is typically 20 to 30% too narrow, by our tests.", "With spin–orbit coupling a gap in r²SCAN is usually too narrow, so it needn't be nearer the real one than the gap without."], "structure": {"cell": {"a": 9.16}, "sites": [["Ca", "8c", 0.1968, 0.1968, 0.1968], ["Al", "12d", 0.25, 0.5, 0], ["O", "24g", 0.1504, 0.1504, 0.4372], ["Te", "2a", 0, 0, 0]], "relaxed_in": "r²SCAN", "starting_structure": "a calculated one from the Materials Project"}, "values": {"electron_frohlich_coupling": 2.88, "electron_polaron_binding_meV": 123, "electron_polaron_mass_m_e": 0.72, "hole_frohlich_coupling": 18.7, "hole_polaron_binding_meV": null, "hole_polaron_mass_m_e": null, "mean_longitudinal_polar_phonon_meV": 41}, "ground_state": {"method": "r²SCAN", "program": "dft", "energy_above_hull_meV_per_atom": 0, "magnetic_order": "none"}, "notes_on_the_results": {"notes": ["ε∞ is 2.88 and ε₀ is 8.48, and 1/ε∞ − 1/ε₀, as a mean over directions, is 0.229. The longitudinal polar modes that screen most lie between 10 and 113 meV. One mean stands for them only roughly.", "Electrons, at Γ: the conductivity mass is 0.40, and α uses ⟨√m⟩² = 0.40. Summed over the polar modes, α is 2.88, and with a mean phonon of 41 meV the length √(ħ/2mω) is 15.3 Å. The polaron is bound by 123 meV, and its mass is 0.72.", "Holes, at N: the conductivity mass is 10, and α uses ⟨√m⟩² = 17. Summed over the polar modes, α is 18.71, and with a mean phonon of 41 meV the length √(ħ/2mω) is 2.4 Å. The polaron is bound by 1650 meV, and its mass is 94000. With the band's anisotropy, the coupling is taken to add to the polaron's mass as α = 26.40 would in a round band. By direction and band, the masses run from about 4.5 to 47 or more, so one mass stands for them only roughly. The polaron's binding and mass count as no value, since so strongly coupled a carrier may well trap itself and hop, which a large polaron's model doesn't describe."]}, "run_times": {"this_property": ["r²SCAN DFPT Γ-point phonons, permittivity and Born charges with their ground state (23 atoms, 3×3×3 k-mesh, 4×4×4 k-mesh for the field's response in a reduced basis): 2.4 min on 16 vCPUs (AMD EPYC).", "r²SCAN single point with band energies, 2 runs (23 atoms, 3×3×3 k-mesh, bands at 49 k-points): 10 to 17 s each on 16 vCPUs.", "Together these used 46 vCPU-minutes."]}}